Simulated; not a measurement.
{"series": "on bare monoclinic HfO₂(-111): ZnEt₂ loses one Et after another, the first as it arrives from the gas", "what_changes": "the number of ligands already lost", "about": "These values are gathered from the members' own records, and the series may have further members that aren't given here. A pair of members is compared in the methods that have both. The methods disagree on it if two put it in opposite orders, each by more than any stated margin, and it's otherwise too close to tell if one is within that margin. Signs are counted likewise. A percentage is null where the mean size is within the margin. Agreement between methods doesn't show that they're right.", "quantities": [{"quantity": "the reaction energy, in eV", "methods_and_checks": [{"for": ["0"], "about": "Plane-wave PAW DFT on slabs in VASP 6.6.1, with no zero-point terms. A learned potential proposed the structures, r²SCAN+rVV10 converged them, and any other method is a single point on those. This sort of step missed our check against measurements. Against 2 measured activation energies of water's and methanol's sticking on Si(001), with zero-point terms added, r²SCAN+rVV10 was off by 0.45 eV on average (123% of their mean size), and too low in each. On the same structures the error was 0.27 eV (74%) in HSE06-D3(BJ), 0.33 eV (92%) in rev-vdW-DF2, 0.15 eV (40%) in RPBE. An apparent activation energy of sticking is only a rough measure of the saddle's energy from the gas. No precursor was checked. These checks, and any counts of repeated searches, are from calculations in our DFT code, another code. On our DFT code's structures for 81 cases, VASP's barriers and energies differed from that code's by a mean 0.016 eV in r²SCAN+rVV10 (1.4% of their mean size), by 0.009 eV or less in HSE06-D3(BJ) and RPBE (under 1%), and by 0.031 eV in rev-vdW-DF2 (3%). In the 38 quickest of 64 cases that were repeated whole, r²SCAN+rVV10's values differed by a median 0.013 eV (1%). But three of those searches ended with another path or site, and had values up to fourfold, or 1.5 eV, apart. RPBE has no dispersion term, so can put a state that dispersion binds, as it does a large adsorbed molecule, far too high. The methods' agreement is therefore also counted without it."}, {"for": ["1"], "about": "Plane-wave PAW DFT on slabs in VASP 6.6.1, with no zero-point terms. A learned potential proposed the structures, r²SCAN+rVV10 converged them, and any other method is a single point on those. This sort of step hasn't been checked against measurements. Where 17 of our saddles' energies from the gas were set against experiments, mostly for small molecules on silicon and metals, r²SCAN+rVV10 was off by 0.38 eV on average (70% of their mean size), and too low in 16. On the same structures the error was 0.30 eV (55%) in rev-vdW-DF2, 0.28 eV (51%) in RPBE. These checks, and any counts of repeated searches, are from calculations in our DFT code, another code. On our DFT code's structures for 81 cases, VASP's barriers and energies differed from that code's by a mean 0.016 eV in r²SCAN+rVV10 (1.4% of their mean size), by 0.009 eV or less in HSE06-D3(BJ) and RPBE (under 1%), and by 0.031 eV in rev-vdW-DF2 (3%). In the 38 quickest of 64 cases that were repeated whole, r²SCAN+rVV10's values differed by a median 0.013 eV (1%). But three of those searches ended with another path or site, and had values up to fourfold, or 1.5 eV, apart. RPBE has no dispersion term, so can put a state that dispersion binds, as it does a large adsorbed molecule, far too high. The methods' agreement is therefore also counted without it."}], "members": [{"member": "0", "note": "Its own record lists a doubt.", "r²SCAN+rVV10": -1.28, "HSE06-D3(BJ)": -1.34, "rev-vdW-DF2": -0.9, "RPBE": 0.61}, {"member": "1", "r²SCAN+rVV10": 2.25, "HSE06-D3(BJ)": 2.2, "rev-vdW-DF2": 2.37, "RPBE": 2.74}], "agreement": {"margin": 0.03, "all methods but RPBE": {"on_each_member's_sign": {"agree": 2, "disagree": 0}, "on_each_pair's_order": {"agree": 1, "disagree": 0}}, "all methods": {"on_each_member's_sign": {"agree": 1, "disagree": 1}, "on_each_pair's_order": {"agree": 1, "disagree": 0}}, "HSE06-D3(BJ) against r²SCAN+rVV10": {"on_each_member's_sign": {"agree": 2, "disagree": 0}, "on_each_pair's_order": {"agree": 1, "disagree": 0}, "mean_difference": -0.055, "mean_absolute_difference_as_percent_of_the_mean_size": 3.1, "mean_absolute_difference_in_changes_between_members_as_percent_of_their_mean_size": 0.3}, "rev-vdW-DF2 against r²SCAN+rVV10": {"on_each_member's_sign": {"agree": 2, "disagree": 0}, "on_each_pair's_order": {"agree": 1, "disagree": 0}, "mean_difference": 0.25, "mean_absolute_difference_as_percent_of_the_mean_size": 14.2, "mean_absolute_difference_in_changes_between_members_as_percent_of_their_mean_size": 7.4}, "RPBE against r²SCAN+rVV10": {"on_each_member's_sign": {"agree": 1, "disagree": 1}, "on_each_pair's_order": {"agree": 1, "disagree": 0}, "mean_difference": 1.19, "mean_absolute_difference_as_percent_of_the_mean_size": 67.4, "mean_absolute_difference_in_changes_between_members_as_percent_of_their_mean_size": 39.7}}}]}